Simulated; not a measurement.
{"series": "Exchange of OMe in Si(OMe)3Z with HF, in the gas", "what_changes": "the ligand Z, which stays", "about": "These values are gathered from the members' own records, and the series may have further members that aren't given here. A pair of members is compared in the methods that have both. The methods disagree on it if two put it in opposite orders, each by more than any stated margin, and it's otherwise too close to tell if one is within that margin. Signs are counted likewise. A percentage is null where the mean size is within the margin. Agreement between methods doesn't show that they're right.", "quantities": [{"quantity": "the reaction's enthalpy at 298 K, in kJ/mol", "methods_and_checks": ["Single points, in Gaussian bases, on PBE0-D3(BJ) structures, with shared vibrational and spin–orbit terms. CCSD(T) is in a triple-zeta basis, with MP2's correction to quadruple zeta. A member may never have been made. The check that follows covers only the members that are marked as within it. On 30 measured exchange enthalpies (nearly all the mean, per ligand, of replacing all of a centre's halides, methyls or hydrides with HF or water), ωB97M-V is off by a mean of 5 kJ/mol (11%), and passes the marks that were set beforehand."], "members": [{"member": "SiMe(OMe)3 (Z = Me)", "ωB97M-V": -42.7, "PBE0-D3(BJ)": -41.6, "r²SCAN-D4": -45.5, "ωB97M(2)": -41.9, "CCSD(T)": -41.0}, {"member": "Si(nPr)(OMe)3 (Z = nPr, propyl)", "ωB97M-V": -42.5, "PBE0-D3(BJ)": -41.5, "r²SCAN-D4": -45.3, "ωB97M(2)": -41.7, "CCSD(T)": -40.7}, {"member": "SiPh(OMe)3 (Z = Ph)", "ωB97M-V": -38.0, "PBE0-D3(BJ)": -36.8, "r²SCAN-D4": -40.8, "ωB97M(2)": -36.9, "CCSD(T)": -36.0}, {"member": "Si(OMe)4 (Z = OMe, methoxo)", "ωB97M-V": -35.7, "PBE0-D3(BJ)": -35.0, "r²SCAN-D4": -38.9, "ωB97M(2)": -34.9, "CCSD(T)": -34.6}], "agreement": {"margin": 4.0, "all methods": {"on_each_member's_sign": {"agree": 4, "disagree": 0}, "on_each_pair's_order": {"agree": 4, "disagree": 0, "too_close_to_tell": 2}}, "PBE0-D3(BJ) against ωB97M-V": {"on_each_member's_sign": {"agree": 4, "disagree": 0}, "on_each_pair's_order": {"agree": 4, "disagree": 0, "too_close_to_tell": 2}, "mean_difference": 1.0, "mean_absolute_difference_as_percent_of_the_mean_size": 2.5, "mean_absolute_difference_in_changes_between_members_as_percent_of_their_mean_size": 6.3}, "r²SCAN-D4 against ωB97M-V": {"on_each_member's_sign": {"agree": 4, "disagree": 0}, "on_each_pair's_order": {"agree": 4, "disagree": 0, "too_close_to_tell": 2}, "mean_difference": -2.9, "mean_absolute_difference_as_percent_of_the_mean_size": 7.3, "mean_absolute_difference_in_changes_between_members_as_percent_of_their_mean_size": 4.7}, "ωB97M(2) against ωB97M-V": {"on_each_member's_sign": {"agree": 4, "disagree": 0}, "on_each_pair's_order": {"agree": 4, "disagree": 0, "too_close_to_tell": 2}, "mean_difference": 0.875, "mean_absolute_difference_as_percent_of_the_mean_size": 2.2, "mean_absolute_difference_in_changes_between_members_as_percent_of_their_mean_size": 3.5}, "CCSD(T) against ωB97M-V": {"on_each_member's_sign": {"agree": 4, "disagree": 0}, "on_each_pair's_order": {"agree": 4, "disagree": 0, "too_close_to_tell": 2}, "mean_difference": 1.65, "mean_absolute_difference_as_percent_of_the_mean_size": 4.2, "mean_absolute_difference_in_changes_between_members_as_percent_of_their_mean_size": 11.0}}}, {"quantity": "the saddle point's enthalpy over the separate reactants at 298 K, in kJ/mol", "methods_and_checks": ["Single points, in Gaussian bases, on PBE0-D3(BJ) structures, with shared vibrational and spin–orbit terms. CCSD(T) is in a triple-zeta basis, with MP2's correction to quadruple zeta. A member may never have been made. The check that follows covers only the members that are marked as within it. A check on 9 measured activation energies (of β-hydride elimination from alkyls of B, Al and Ga, and of the decay of SiH4, Si2H6 and GeH4) missed its marks, as only 5 gave a saddle in PBE0. With ωB97M-V added for such saddles, 9 of the same cases give one, and ωB97M-V is off by a mean of 10 kJ/mol (6.3%), and most on Si2H6, whose saddle lies under its products. Its changes between like molecules are 83% off, and too few are clear for a verdict. Any complex of the two reactants isn't calculated here. Where a Lewis acid meets a base such as NH3 or H2O, the barrier from their complex can be higher by 100 kJ/mol or more."], "members": [{"member": "SiMe(OMe)3 (Z = Me)", "ωB97M-V": 48.1, "PBE0-D3(BJ)": 49.6, "r²SCAN-D4": 40.4, "ωB97M(2)": 53.5, "CCSD(T)": 58.7}, {"member": "Si(nPr)(OMe)3 (Z = nPr, propyl)", "ωB97M-V": 45.5, "PBE0-D3(BJ)": 47.1, "r²SCAN-D4": 37.9, "ωB97M(2)": 50.4, "CCSD(T)": 55.5}, {"member": "SiPh(OMe)3 (Z = Ph)", "ωB97M-V": 45.3, "PBE0-D3(BJ)": 46.7, "r²SCAN-D4": 37.5, "ωB97M(2)": 50.4, "CCSD(T)": 55.2}, {"member": "Si(OMe)4 (Z = OMe, methoxo)", "ωB97M-V": 50.4, "PBE0-D3(BJ)": 51.3, "r²SCAN-D4": 41.5, "ωB97M(2)": 55.7, "CCSD(T)": 60.3}], "agreement": {"margin": 4.0, "all methods": {"on_each_member's_sign": {"agree": 4, "disagree": 0}, "on_each_pair's_order": {"agree": 0, "disagree": 0, "too_close_to_tell": 6}}, "PBE0-D3(BJ) against ωB97M-V": {"on_each_member's_sign": {"agree": 4, "disagree": 0}, "on_each_pair's_order": {"agree": 2, "disagree": 0, "too_close_to_tell": 4}, "mean_difference": 1.35, "mean_absolute_difference_as_percent_of_the_mean_size": 2.9, "mean_absolute_difference_in_changes_between_members_as_percent_of_their_mean_size": null}, "r²SCAN-D4 against ωB97M-V": {"on_each_member's_sign": {"agree": 4, "disagree": 0}, "on_each_pair's_order": {"agree": 0, "disagree": 0, "too_close_to_tell": 6}, "mean_difference": -8.0, "mean_absolute_difference_as_percent_of_the_mean_size": 16.9, "mean_absolute_difference_in_changes_between_members_as_percent_of_their_mean_size": null}, "ωB97M(2) against ωB97M-V": {"on_each_member's_sign": {"agree": 4, "disagree": 0}, "on_each_pair's_order": {"agree": 2, "disagree": 0, "too_close_to_tell": 4}, "mean_difference": 5.18, "mean_absolute_difference_as_percent_of_the_mean_size": 10.9, "mean_absolute_difference_in_changes_between_members_as_percent_of_their_mean_size": null}, "CCSD(T) against ωB97M-V": {"on_each_member's_sign": {"agree": 4, "disagree": 0}, "on_each_pair's_order": {"agree": 2, "disagree": 0, "too_close_to_tell": 4}, "mean_difference": 10.1, "mean_absolute_difference_as_percent_of_the_mean_size": 21.3, "mean_absolute_difference_in_changes_between_members_as_percent_of_their_mean_size": null}}}]}